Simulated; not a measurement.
{"formula": "Ti3Cu4Ga2", "space_group": "C2/m", "property": "Bader charges", "method": {"name": "r²SCAN, with Bader's analysis of the density", "program": "our DFT code", "known_error": "In our tests on over 100 crystals, our DFT code's and VASP's mean charges of an element differed by 0.01 e in the median, and by about 0.3 e at most, in perchlorates, where our DFT code's match a calculation with all the electrons."}, "notes": ["A Bader charge is not an oxidation state: in a salt it's usually smaller, and in an alloy it also counts how the atoms share the space.", "Our own script averages the atoms' charges, and gives any maximum of the density on a bond between two like atoms of a non-metal or metalloid to those atoms.", "Electrons between the atoms, as in an electride, count as an atom's unless the density has a maximum there.", "The remaining notes are on the crystal's structure and ground state.", "r²SCAN can give a metal moments that are too large, or that the real one lacks, and can choose the wrong order."], "structure": {"cell": {"a": 9.095, "b": 4.205, "c": 7.788, "beta": 122.95}, "sites": [["Ti", "2a", 0, 0, 0], ["Ti", "4i", 0.3304, 0, 0.3259], ["Cu", "4i", 0.055, 0, 0.3899], ["Cu", "4i", 0.2773, 0, 0.9441], ["Ga", "4i", 0.3902, 0, 0.722]], "relaxed_in": "r²SCAN", "starting_structure": "a calculated one from the Alexandria database"}, "values": {"mean_charges_e": {"Ti": 1.23, "Cu": -0.66, "Ga": -0.52}, "mean_basin_volumes_Å3": {"Ti": 10.9, "Cu": 14.9, "Ga": 16.4}}, "ground_state": {"method": "r²SCAN", "program": "our DFT code", "energy_above_hull_meV_per_atom": 32, "magnetic_order": "antiferromagnetic"}, "notes_on_the_results": {"notes": ["The remaining notes are on the crystal's structure and ground state.", "Against the structure on which the magnetic orders were first compared, the lowest one's relaxation shifts atoms by up to 0.05 Å."]}, "run_times": {"this_property": ["Our DFT code, r²SCAN single point with Bader charges (9 atoms, 768 k-points, spin-polarised): 1.7 min on 16 vCPUs (AMD EPYC)."]}}